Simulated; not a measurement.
{"step": "Ni(tmeda)Cl* + Al(CH3)3Cl* → Ni(tmeda)(CH3)Cl* + Al(CH3)2Cl*", "abbreviations": {"tmeda": "tetramethylethylenediamine, C6H16N2"}, "face": "NiAl(100)", "about": "Part of a network of reactions for the thermal atomic layer deposition of NiAl on itself. The slab was cut from the crystal at rev-vdW-DF2's lattice (a = 2.881 Å), and is 8.6 Å thick, with its lowest 57% of atoms held and Al outermost. In rev-vdW-DF2 its surface energy is 26% above that of the lowest face that was tried, (110), at chemical potentials midway between those of the film's equilibria with its two neighbouring solids. In rev-vdW-DF2's tests of this slab with Cl, CO and an adatom, a finer k-mesh than the energies' moved an energy of adsorption by up to 0.02 eV (1.4%), a wider cell (where the site was the same) by 0.007 eV (0.4%), and more held layers by 0.03 eV (1.9%), where the percentages are of those energies' mean size.", "method": "Plane-wave PAW DFT in our DFT code. rev-vdW-DF2 made the structures and vibrations, from starts that learned potentials proposed, and r²SCAN+rVV10, optB88-vdW and RPBE are single points on those structures. optB88-vdW is close kin to rev-vdW-DF2, so their agreement shows little, and RPBE has no dispersion, so it binds large fragments too weakly. A star marks what is adsorbed. Each fragment is alone in its cell on a clean face, where a film that grows is crowded and rough. Energies are electronic, with no zero-point energy unless they say so. The slab is Al72Ni54, with its lowest 72 atoms held, in a cell of 1.49 nm² by 27.5 Å, with a dipole correction. Its k-mesh is 2×2 shifted for structures and 3×3 shifted for energies, which are extrapolated from a Gaussian smearing of 0.2 eV. Each energy had a search for lower electronic states. rev-vdW-DF2's also tested for a magnet, and the other methods have spin only where it found one. Wavenumbers are with the slab held still, so by the reduced mass the stretch of a bond to one of its atoms is too low, by up to about half where that atom is much the lighter. Reactants and products are each at their lowest found, and apart, from runs that aren't among those timed here. For a metal complex that any cycle doses, a whole silane, H2, O2, O3 and N2O, that is only among the forms in which it lands from the gas. Atoms count as bonded within 1.22 times the sum of their covalent radii plus 0.1 Å, and hollows of different stacking aren't told apart.", "search": "The learned potential PET-MAD began 36 scans and 80 guesses with the bonds half made, and refined the lowest, which it also tried at 24 other places. Another learned potential climbed from 32 copies of the lowest tops. DFT tried 1 of the lowest paths, and a lower one may exist. Moves between sites and conformers are taken to be faster than the step. One calculator jumped between all these structures, which is the likely cause of any warning on its trajectory's energy.", "known_errors": ["Against 15 barriers of small molecules on Ru, Rh, Ir and NiAl, derived from measurements (three are those of functionals that match molecular beams, one of them RPBE), the mean absolute error was 0.41 eV (46% of the mean size) in rev-vdW-DF2, 0.50 (55%) in r²SCAN+rVV10, 0.35 (39%) in optB88-vdW and 0.16 (18%) in RPBE. On average rev-vdW-DF2 put the 7 from the gas 0.56 eV (77%) too low, the 5 splittings on the surface 0.29 eV (31%) too low and the 3 recombinations 0.28 eV (22%) too high. In rev-vdW-DF2, 29 differences between them of over 0.2 eV (0.87 on average) were 58% off, and 86% had the right sign. So rev-vdW-DF2 missed our pass mark (0.2 eV and 25%, with differences under 50% off and 85% right in sign). RPBE met it. Trends between faces are barely tested. No measured case had a halogen, a precursor or a large ligand, or was on Mo or a silicide.", "In all 26 whole reactions that were checked against tabulated enthalpies (of metal halides, carbonyls and RuO₄), all four methods put the way from the gaseous precursor to the film too far uphill, by a mean 1.6 to 1.9 eV a molecule (47% to 57% of the mean size). Their spread doesn't show this error, and how it's shared among the steps is unknown.", "A random 162 steps were searched again on PET-MAD alone, about three times as hard and from another seed. In rev-vdW-DF2 its top was over 0.1 eV lower (about 14% of a typical barrier) in 24, and that much higher in 11. Only 10 of the lower ones were converged saddles that lead to the products, and those were at most 0.5 eV lower.", "As a test of the program alone, VASP made r²SCAN+rVV10 single points on the same structures for 1099 steps of smaller fragments without spin. Its barriers differed from our DFT code's by a mean 0.004 eV (0.6% of their mean size), and by at most 0.03."], "outcome": "On the lowest proposed path DFT couldn't converge this step's saddle, so the barrier is only an estimate, which may be too high or too low. The top is no stationary point: DFT relaxed it with its reacting coordinates held where PET-MAD's path was highest, and with springs on any other bond within the adsorbate that was about to part. ", "reaction_energy_eV": {"rev-vdW-DF2": 0.58, "r²SCAN+rVV10": 0.68, "optB88-vdW": 0.51, "RPBE": 0.04, "range": "0.64 eV, 141% of their mean size (0.17 eV without RPBE)", "signs": "agree"}, "in_rev-vdW-DF2": {"apart": {"Ni(tmeda)Cl*": "Ni to 4 Al and 1 Ni; N to 1 Al; Cl to 1 Al", "Al(CH3)3Cl*": "Al to 4 Al and 1 Ni; C to 1 Al (×2); Cl to 1 Al", "Al(CH3)2Cl*": "Al to 2 Al; C to 1 Al; Cl to 1 Al", "Ni(tmeda)(CH3)Cl*": "Ni to 4 Al; C to 1 Al; Cl to 1 Al"}, "at_the_top": {"bonds_to_the_slab_Å": {"Ni1–Al(s)": [2.27, 2.42, 2.58, 2.69], "Ni1–Ni(s)": [2.73], "N17–Al(s)": [2.33], "Cl26–Al(s)": [2.31], "Al27–Al(s)": [2.7, 3.01, 3.07, 3.1], "C28–Al(s)": [2.22, 2.27], "C36–Al(s)": [2.19], "Cl40–Al(s)": [2.39]}, "own_bonds_Å": {"Ni1–N6": 2.17, "C2–N6": 1.49, "N6–C7": 1.48, "N6–C11": 1.5, "C11–C14": 1.53, "C14–N17": 1.52, "N17–C18": 1.49, "N17–C22": 1.48, "Ni1–Cl26": 2.45, "Al27–C32": 1.98, "Al27–C36": 2.21, "Al27–Cl40": 2.39}, "bader_charge_e": -3.75, "bader_charges_e": {"Ni1": -0.88, "C2": 0.28, "N6": -0.91, "C7": 0.29, "C11": 0.27, "C14": 0.26, "N17": -1.06, "C18": 0.26, "C22": 0.28, "Cl26": -0.79, "Al27": 1.31, "C28": -0.85, "C32": -0.68, "C36": -0.91, "Cl40": -0.9}, "work_function_eV": {"clean": 4.24, "with_it": 3.16}, "d_band_centre_of_the_bonded_atoms_when_clean_eV": -1.97, "largest_move_of_a_slab_atom_Å": 0.31}}, "notes": ["Whatever has over nine atoms other than H is in a wider cell than the rest. Each energy is taken against its own cell's clean slab."], "run_times": ["a search for a fragment's poses with the learned potential PET-MAD (152 atoms): 1,132 s on 16 vCPUs (AMD EPYC).", "a search for a step's saddles with the learned potential PET-MAD (166 atoms): 5,918 s on 16 vCPUs (AMD EPYC).", "rev-vdW-DF2 search for a saddle and its ends in our DFT code, with the learned potential PET-MAD choosing the steps (166 atoms): 3,597 s on 16 vCPUs (AMD EPYC).", "rev-vdW-DF2 relaxation of a slab in our DFT code (126 atoms): 69 s on 16 vCPUs (Intel Xeon).", "rev-vdW-DF2 single point on a slab in our DFT code, with a search for lower electronic states, 3 runs (126 to 166 atoms): 41 to 1,691 s each on 16 vCPUs (AMD EPYC, Intel Xeon).", "r²SCAN+rVV10 single point on a slab in our DFT code, with a search for lower electronic states, 2 runs (126 to 166 atoms): 311 to 640 s each on 16 vCPUs (Intel Xeon).", "optB88-vdW single point on a slab in our DFT code, with a search for lower electronic states, 2 runs (126 to 166 atoms): 112 to 259 s each on 16 vCPUs (AMD EPYC, Intel Xeon).", "RPBE single point on a slab in our DFT code, with a search for lower electronic states, 2 runs (126 to 166 atoms): 95 to 196 s each on 16 vCPUs (AMD EPYC, Intel Xeon).", "searches for saddles and their ends with a learned potential, and not DFT (166 atoms): 45 s on one shared H100.", "rev-vdW-DF2 force constants of an adsorbate by finite differences in our DFT code, 7 runs (166 atoms): 869 to 2,125 s each on 16 vCPUs (AMD EPYC, Intel Xeon)."]}